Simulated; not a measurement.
{"series": "Permittivity and gap: rutile TiO₂, as a (111) film strained towards the lattice of WO₂", "what_changes": "the share of the misfit", "about": "These values are gathered from the members' own records, and the series may have further members that aren't given here. A pair of members is compared in the methods that have both. The methods disagree on it if two put it in opposite orders, each by more than any stated margin, and it's otherwise too close to tell if one is within that margin. Signs are counted likewise. A percentage is null where the mean size is within the margin. Agreement between methods doesn't show that they're right.", "quantities": [{"quantity": "1000 over the static permittivity normal to the film", "methods_and_checks": ["DFT in VASP at 0 K, in small ordered cells, from structures that the learned potential PET-MAD proposed. Each functional has its own relaxations. A ferroelectric cell's permittivity is that of one frozen domain. So a dopant or strain that makes it more polar can lower it here, and yet raise it at room temperature, by bringing the Curie point nearer. No such permittivity has a check against measurements. Of the checks against measurements that bear on such cells, r²SCAN+rVV10 passed 1 and missed 3, as the members' records say. Undoped rutile TiO₂ is much too soft here. Its permittivity in r²SCAN+rVV10 is about 270 along a and 440 along c, against a measured 90 and 167 at room temperature, and 115 and 251 at 4 K (Samara and Peercy). So it probably turns polar too readily with strain or dopants. In PBEsol even the stress-free crystal distorts, by its vibration at (½, ½, ¼), which the real one doesn't."], "members": [{"member": "0%", "note": "Its own record lists a doubt.", "r²SCAN+rVV10": 2.8, "PBEsol": 1.7, "LDA": 3.7}, {"member": "25%", "r²SCAN+rVV10": 4.3, "PBEsol": 3.0, "LDA": 4.3}, {"member": "50%", "r²SCAN+rVV10": 6.1, "PBEsol": 4.8, "LDA": 6.2}, {"member": "100%", "r²SCAN+rVV10": 10.2, "PBEsol": 9.1, "LDA": 11.2}], "agreement": {"margin": 0.3, "all methods": {"on_each_member's_sign": {"agree": 4, "disagree": 0}, "on_each_pair's_order": {"agree": 6, "disagree": 0}}, "PBEsol against r²SCAN+rVV10": {"on_each_member's_sign": {"agree": 4, "disagree": 0}, "on_each_pair's_order": {"agree": 6, "disagree": 0}, "mean_difference": -1.2, "mean_absolute_difference_as_percent_of_the_mean_size": 20.5, "mean_absolute_difference_in_changes_between_members_as_percent_of_their_mean_size": 3.3}, "LDA against r²SCAN+rVV10": {"on_each_member's_sign": {"agree": 4, "disagree": 0}, "on_each_pair's_order": {"agree": 6, "disagree": 0}, "mean_difference": 0.5, "mean_absolute_difference_as_percent_of_the_mean_size": 8.5, "mean_absolute_difference_in_changes_between_members_as_percent_of_their_mean_size": 15.8}}}, {"quantity": "1000 over the mean static permittivity", "methods_and_checks": ["DFT in VASP at 0 K, in small ordered cells, from structures that the learned potential PET-MAD proposed. Each functional has its own relaxations. A ferroelectric cell's permittivity is that of one frozen domain. So a dopant or strain that makes it more polar can lower it here, and yet raise it at room temperature, by bringing the Curie point nearer. No such permittivity has a check against measurements. Of the checks against measurements that bear on such cells, r²SCAN+rVV10 passed 1 and missed 3, as the members' records say. Undoped rutile TiO₂ is much too soft here. Its permittivity in r²SCAN+rVV10 is about 270 along a and 440 along c, against a measured 90 and 167 at room temperature, and 115 and 251 at 4 K (Samara and Peercy). So it probably turns polar too readily with strain or dopants. In PBEsol even the stress-free crystal distorts, by its vibration at (½, ½, ¼), which the real one doesn't."], "members": [{"member": "0%", "note": "Its own record lists a doubt.", "r²SCAN+rVV10": 3.1, "PBEsol": 2.1, "LDA": 4.1}, {"member": "25%", "r²SCAN+rVV10": 4.6, "PBEsol": 3.5, "LDA": 4.7}, {"member": "50%", "r²SCAN+rVV10": 6.7, "PBEsol": 5.4, "LDA": 6.9}, {"member": "100%", "r²SCAN+rVV10": 11.1, "PBEsol": 9.5, "LDA": 11.8}], "agreement": {"margin": 0.3, "all methods": {"on_each_member's_sign": {"agree": 4, "disagree": 0}, "on_each_pair's_order": {"agree": 6, "disagree": 0}}, "PBEsol against r²SCAN+rVV10": {"on_each_member's_sign": {"agree": 4, "disagree": 0}, "on_each_pair's_order": {"agree": 6, "disagree": 0}, "mean_difference": -1.25, "mean_absolute_difference_as_percent_of_the_mean_size": 19.6, "mean_absolute_difference_in_changes_between_members_as_percent_of_their_mean_size": 7.7}, "LDA against r²SCAN+rVV10": {"on_each_member's_sign": {"agree": 4, "disagree": 0}, "on_each_pair's_order": {"agree": 6, "disagree": 0}, "mean_difference": 0.5, "mean_absolute_difference_as_percent_of_the_mean_size": 7.8, "mean_absolute_difference_in_changes_between_members_as_percent_of_their_mean_size": 12.3}}}, {"quantity": "the permittivity between fields of ±1 MV/cm normal to the film", "methods_and_checks": ["DFT in VASP at 0 K, in small ordered cells, from structures that the learned potential PET-MAD proposed. Each functional has its own relaxations. Of the checks against measurements that bear on such cells, r²SCAN+rVV10 passed none and missed 1, as the members' records say."], "members": [{"member": "0%", "note": "Its own record lists a doubt.", "r²SCAN+rVV10": 254.0, "PBEsol": 335.0, "LDA": 220.0}, {"member": "25%", "r²SCAN+rVV10": 212.0, "PBEsol": 275.0, "LDA": 215.0}, {"member": "50%", "r²SCAN+rVV10": 155.0, "PBEsol": 188.0, "LDA": 154.0}, {"member": "100%", "r²SCAN+rVV10": 95.8, "PBEsol": 107.0, "LDA": 88.7}], "agreement": {"margin": 6.6, "all methods": {"on_each_member's_sign": {"agree": 4, "disagree": 0}, "on_each_pair's_order": {"agree": 5, "disagree": 0, "too_close_to_tell": 1}}, "PBEsol against r²SCAN+rVV10": {"on_each_member's_sign": {"agree": 4, "disagree": 0}, "on_each_pair's_order": {"agree": 6, "disagree": 0}, "mean_difference": 47.0, "mean_absolute_difference_as_percent_of_the_mean_size": 26.3, "mean_absolute_difference_in_changes_between_members_as_percent_of_their_mean_size": 45.0}, "LDA against r²SCAN+rVV10": {"on_each_member's_sign": {"agree": 4, "disagree": 0}, "on_each_pair's_order": {"agree": 5, "disagree": 0, "too_close_to_tell": 1}, "mean_difference": -9.77, "mean_absolute_difference_as_percent_of_the_mean_size": 6.3, "mean_absolute_difference_in_changes_between_members_as_percent_of_their_mean_size": 22.0}}}, {"quantity": "the gap, in eV", "methods_and_checks": ["DFT in VASP at 0 K, in small ordered cells, from structures that the learned potential PET-MAD proposed. Each functional has its own relaxations, but for the hybrids and any G₀W₀, which are on the r²SCAN+rVV10 structures. Of the checks against measurements that bear on such cells, HSE06 passed 1 and missed none, as the members' records say."], "members": [{"member": "0%", "note": "Its own record lists a doubt.", "r²SCAN+rVV10": 2.21, "PBEsol": 1.87, "LDA": 1.84, "HSE06": 3.4, "dielectric-dependent hybrid": 3.0}, {"member": "25%", "r²SCAN+rVV10": 2.25, "PBEsol": 1.91, "LDA": 1.87, "HSE06": 3.44, "dielectric-dependent hybrid": 3.08}, {"member": "50%", "r²SCAN+rVV10": 2.32, "PBEsol": 1.97, "LDA": 1.93, "HSE06": 3.5, "dielectric-dependent hybrid": 3.19}, {"member": "100%", "r²SCAN+rVV10": 2.46, "PBEsol": 2.11, "LDA": 2.08, "HSE06": 3.65, "dielectric-dependent hybrid": 3.42}], "agreement": {"margin": 0.02, "all methods": {"on_each_member's_sign": {"agree": 4, "disagree": 0}, "on_each_pair's_order": {"agree": 6, "disagree": 0}}, "PBEsol against r²SCAN+rVV10": {"on_each_member's_sign": {"agree": 4, "disagree": 0}, "on_each_pair's_order": {"agree": 6, "disagree": 0}, "mean_difference": -0.345, "mean_absolute_difference_as_percent_of_the_mean_size": 14.9, "mean_absolute_difference_in_changes_between_members_as_percent_of_their_mean_size": 4.9}, "LDA against r²SCAN+rVV10": {"on_each_member's_sign": {"agree": 4, "disagree": 0}, "on_each_pair's_order": {"agree": 6, "disagree": 0}, "mean_difference": -0.38, "mean_absolute_difference_as_percent_of_the_mean_size": 16.5, "mean_absolute_difference_in_changes_between_members_as_percent_of_their_mean_size": 7.3}, "HSE06 against r²SCAN+rVV10": {"on_each_member's_sign": {"agree": 4, "disagree": 0}, "on_each_pair's_order": {"agree": 6, "disagree": 0}, "mean_difference": 1.19, "mean_absolute_difference_as_percent_of_the_mean_size": 51.4, "mean_absolute_difference_in_changes_between_members_as_percent_of_their_mean_size": 3.7}, "dielectric-dependent hybrid against r²SCAN+rVV10": {"on_each_member's_sign": {"agree": 4, "disagree": 0}, "on_each_pair's_order": {"agree": 6, "disagree": 0}, "mean_difference": 0.863, "mean_absolute_difference_as_percent_of_the_mean_size": 37.3, "mean_absolute_difference_in_changes_between_members_as_percent_of_their_mean_size": 67.1}}}]}